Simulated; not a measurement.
{"formula": "Li2BaCaP2", "space_group": "P-3m1", "property": "spin–orbit splittings at the band edges", "method": {"name": "r²SCAN with spin–orbit coupling", "program": "dft", "known_error": "In our tests on 11 semiconductors with no atom heavier than tellurium, r²SCAN's split-off energies were typically 5% under the measured ones (in Carrier and Wei, arXiv:cond-mat/0403409), while its gaps are usually too narrow, and its spin splittings have had only one test against measurement (Sakano et al., arXiv:1205.3005)."}, "notes": ["The bands, and so the gap, were made self-consistent with spin–orbit coupling, with no atom moved.", "The crystal has an inversion, which with time reversal keeps every level twofold, so no band's spins are split."], "structure": {"cell": {"a": 4.421, "c": 7.825}, "sites": [["Li", "2d", "1/3", "2/3", 0.3202], ["Ba", "1a", 0, 0, 0], ["Ca", "1b", 0, 0, 0.5], ["P", "2d", "1/3", "2/3", 0.7155]], "relaxed_in": "r²SCAN", "starting_structure": "a calculated one from the Alexandria database"}, "values": {"r²SCAN_gap_without_the_coupling_eV": 1.06, "r²SCAN_gap_with_the_coupling_eV": 1.06, "valence_top_at": "Γ", "conduction_bottom_at": "M", "valence_spin_splitting_meV": 0, "valence_spin_splitting_coefficient_α_eV_Å": 0, "conduction_spin_splitting_meV": 0, "conduction_spin_splitting_coefficient_α_eV_Å": 0}, "ground_state": {"method": "r²SCAN", "program": "dft", "energy_above_hull_meV_per_atom": 5, "magnetic_order": "none"}, "notes_on_the_results": {"notes": ["Without the coupling, the valence edge at Γ has three levels within 244 meV. With it, the second pair of levels there lies 228 meV lower than the first, and the third 275 meV lower. The closest fit to one threefold level has a split-off energy of 66 meV. That doesn't count as a value, since unrelated levels can fit an energy so far under their spread by chance.", "Without the coupling, the conduction edge isn't a threefold level that lies clear of the other bands, so it gets no split-off energy.", "The remaining notes are on the crystal's structure and ground state.", "At its size, the gap in r²SCAN is typically 20 to 40% too narrow, by our tests, and can be under half the real one."]}, "run_times": {"this_property": ["r²SCAN+SOC single point with band energies (6 atoms, 75 k-points, with a search for the band edges over many further k-points): 6 s on 16 vCPUs (Intel Xeon)."]}}